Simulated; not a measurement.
{"formula": "LaCu2AlS4", "space_group": "I222", "property": "refractive index and optical absorption", "method": {"name": "r²SCAN by independent particles, moved to HSE06's gap, without excitons, local fields, phonons or spin–orbit coupling", "program": "dft", "known_error": "In our tests on 54 crystals with direct gaps over 1.2 eV, it missed the refractive index measured below the gap by 3% on average, while Abbe numbers were about a quarter too high, and absorption near the edge was often only half the measured."}, "notes": ["r²SCAN misplaces the f levels of La, so the transitions from or to them are unreliable.", "The onsets share the error of HSE06's gap. In our tests on 80 compounds of Cu or Ag, HSE06 missed the measured gap by 0.35 eV on average, and was usually too narrow.", "Coordinates of k are in the reciprocal axes of the conventional cell.", "The remaining notes are on the crystal's structure and ground state.", "r²SCAN puts Cu's and Ag's filled d levels too high, so such a compound's gap is typically 0.6 to 1.1 eV too narrow, and can close."], "caution": "Some of these results are doubtful; see the notes after them.", "values": {"refractive_index_at_long_wavelengths": 2.71, "electronic_permittivity": 7.34, "refractive_index_at_589_nm": 3.13, "refractive_index_at_589_nm_by_polarisation": {"along a": 3.12, "along b": 3.21, "along c": 3.04}, "birefringence_at_long_wavelengths": 0.116, "birefringence_at_589_nm": 0.17, "abbe_number": null, "onset_of_direct_absorption_at_1_per_μm_eV": 1.8, "onset_above_band_gap_eV": 0.54, "onset_of_direct_absorption_at_10_per_μm_eV": 2.42, "direct_absorption_at_589_nm_per_μm": 2.9, "efficiency_of_an_ideal_solar_cell_0.5_μm_thick_by_direct_absorption_percent": 20.1}, "structure": {"cell": {"a": 6.307, "b": 6.649, "c": 7.507}, "sites": [["La", "2a", 0, 0, 0], ["Cu", "4j", 0, 0.5, 0.1818], ["Al", "2c", 0, 0, 0.5], ["S", "8k", 0.2088, 0.1925, 0.3276]], "relaxed_in": "r²SCAN", "starting_structure": "a calculated one from the Alexandria database"}, "ground_state": {"method": "r²SCAN", "program": "dft", "energy_above_hull_meV_per_atom": 78, "magnetic_order": "none"}, "notes_on_the_results": {"notes": ["Every transition is moved up by 0.59 eV, which makes the least direct gap 1.43 eV, as in HSE06. The band gap in HSE06 is 1.26 eV, and without phonons nothing is absorbed between the two.", "The transition across r²SCAN's least direct gap, at the zone-boundary point k = (0, 0, 1), is weak: its Kane energy 2|p|²/m is 0.16 eV, as a mean over polarisations (0.00 along a, 0.00 along b and 0.49 along c). The first transition at that point whose mean Kane energy is 1 eV or more lies 1.67 eV higher.", "Direct absorption that is under 1 per μm, but can still matter in a thick piece, begins at the least direct gap of 1.43 eV.", "Some polarisation reaches 1 per μm at 1.49 eV, and at 1.95 eV all of them do, a spread of 0.46 eV. By axis, it is first reached at 1.79 eV along a, 1.95 eV along b and 1.49 eV along c.", "Up to 8 eV, the mean ε₂, smoothed by 0.1 eV, has 5 peaks, of which the lowest in energy and the most prominent are 5.6 at 2.7 eV, 5.1 at 4.0 eV, 9.3 at 6.0 eV and 8.8 at 7.2 eV.", "Light of 589 nm lies above the direct gap, so the index there is the real part of a complex one, which we haven't tested and which can change fast with the wavelength. The mean index rises by 0.3604 from 656 to 486 nm, for an Abbe number of 5.9, which doesn't count, since the crystal absorbs at or near those wavelengths.", "Sunlight (AM1.5G) offers 37.1 mA/cm² above the band gap of 1.26 eV, of which a film 500 nm thick on a mirror, with no reflection at its front, absorbs 22.9 by direct transitions. With only the radiative loss of a perfect absorber with that gap, a film's efficiency would be 20.1%."]}, "run_times": {"this_property": ["HSE06 single point with band energies (8 atoms, 108 k-points, bands at 5 k-points): 23 s on 16 vCPUs (AMD EPYC).", "r²SCAN single point with independent-particle optics (8 atoms, 6×6×6 k-mesh, 81 bands, k·p interpolation between the k-points): 49 s on 4 vCPUs (AMD EPYC).", "r²SCAN single point with independent-particle optics (8 atoms, 6×6×6 k-mesh, 1 k-point for the optics, 24 empty bands): 21 s on 4 vCPUs (AMD EPYC).", "Together these used 11 vCPU-minutes."]}}